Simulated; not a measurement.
{"material": "R3c LiTaO₃(11-20) on Fm-3m Rh(110)", "what": "A dielectric film's permittivity, and the inverse capacitance of its ideal interface, calculated in r²SCAN+rVV10", "check_against_measurements": "The interface capacitance from this method failed its check against measurements, so it is only an ideal, abrupt interface's and shouldn't be taken for a real device's. On six measured capacitors it did worse than guessing, being about 60 m²/F too low for two of amorphous Al₂O₃, for which sapphire stood in, and from 7 too low to 9 too high for the others. The permittivities were far better than guessing, but also missed the bars that were set beforehand: the static one through a few crystals with soft modes, and the electronic one narrowly.", "cell": {"method": "Both lattices are from r²SCAN+rVV10 in VASP, and the electrode is strained to fit the film. This is the pair's smallest fit, whose faces needn't be those that would grow. The learned potential PET-MAD, with D3's dispersion, relaxed 32 placings and chose the endings and how the two lie. r²SCAN+rVV10 in our DFT code then relaxed the stack to 0.01 eV/Å, within any symmetry that it nearly had, and with the electrode's last 3 Å held where that potential left it. The DFT runs have no spin. It wasn't searched for unstable modes, and nothing tests whether the two would react.", "film": {"bulk_lattice_lengths_A": [5.113, 5.113, 13.757], "atoms": 90, "thickness_between_outer_atoms_A": 22.2, "plane_at_the_interface_before_relaxing": "3 O"}, "electrode": {"bulk_lattice_lengths_A": [3.795, 3.795, 3.795], "atoms": 32, "thickness_between_outer_atoms_A": 9.4, "plane_at_the_interface_before_relaxing": "4 Rh", "strain_in_the_plane": "+4.7% and −4.7%"}, "shortest_distance_across": "2.03 Å, from the electrode's Rh to the film's O"}, "definitions": "The permittivity is along the film's normal. For a film of thickness t, 1/C per area is t/(ε ε₀) plus this one interface's inverse capacitance, and a capacitor's other interface adds its own. t counts from where the film would begin if all its atoms had the density of its middle, and each Å by which that plane is moved into the film adds 11.29/ε m²/F. A negative value only means that the film acts thinner than t. The added oxide thickness is the same quantity in Å of SiO₂. The electrode's imperfect screening is included. A small part of that, the Fermi level's rise within its bands, was worked out from its levels outside the program. Here t counts from 1.02 Å above the electrode's highest atom. Our DFT code's own output counts t from the input's dielectric_boundary, midway between the two sides, and lacks that small part, so it prints another value.", "with_relaxed_ions": {"method": "r²SCAN+rVV10, on 5×4 k-points with 0.15 eV of Gaussian smearing. A charged sheet over the film draws in 3×10¹² electrons per cm², and the values come from a straight line through the potential's change in the film. The ions relax in its field, at 0 K, with the film free along its normal and in shear but clamped in its plane. Constant forces cancel those that the first relaxation left.", "program": "Our DFT code (PAW, 500 eV)", "known_error": "The permittivity was a median of 4% from measurements at room temperature, on 39 crystals, but four of the five measured above 30 came out 18 to 110% too high. The inverse capacitance failed its check, and in trials on about 40 stacks a thicker film, a tighter relaxation or an electrode's finer k-mesh moved it by up to 0.8 m²/F, but for one that then fell into another structure.", "warnings": ["Some of these results are doubtful; see the notes after them."], "errors_from_the_lines_bend_and_any_leak_alone": {"permittivity": 2.0, "inverse_capacitance_m2_per_F": 0.08}, "static_permittivity": 51.3, "inverse_interface_capacitance_m2_per_F": -0.4, "added_oxide_thickness_A": -0.1, "notes_on_the_results": {"warnings": ["The gate stack's results may be inaccurate because the permittivity varies by 3.0% near the middle of the film. Use a thicker film of one material.", "So high a permittivity rests on a soft mode, and is very sensitive to the lattice and the temperature."]}}, "with_frozen_ions": {"method": "r²SCAN+rVV10, on 5×4 k-points with 0.15 eV of Gaussian smearing. A charged sheet over the film draws in 3×10¹² electrons per cm², and the values come from a straight line through the potential's change in the film. The ions are frozen.", "program": "Our DFT code (PAW, 500 eV)", "known_error": "The permittivity was 5% too high on average, against 36 measured crystals. This inverse capacitance wasn't compared with measurements. A k-mesh twice as fine moved it by up to 0.3 m²/F on ten electrodes. VASP repeated it within 0.5 on five of the six stacks that had a value in both codes.", "errors_from_the_lines_bend_and_any_leak_alone": {"permittivity": 0.009, "inverse_capacitance_m2_per_F": 0.06}, "electronic_permittivity": 4.68, "inverse_interface_capacitance_m2_per_F": -1.4, "added_oxide_thickness_A": -0.5}, "bulk_crystal": {"method": "The dielectric response of the film's bulk crystal in r²SCAN+rVV10, along the film's normal, at 0 K and in a fixed cell", "program": "our DFT code", "known_error": "Against measurements, the electronic value was 5% too high on average (41 crystals). The static one was a median of 5% off (43), but up to 60% too high where a mode is soft, and over three times too high in rutile.", "pressure_at_this_lattice_GPa": 0.3, "static_permittivity": 37.6, "electronic_permittivity": 4.67}, "structure": {"about": "As relaxed above. The first 90 atoms are the film's.", "cell_in_the_plane_A": [[5.454, 0.0], [0.66, 7.446]], "symbols": "O O O Li Li Ta Ta O O O O O O Li Li Ta Ta O O O O O O Li Li Ta Ta O O O O O O Li Li Ta Ta O O O O O O Li Li Ta Ta O O O O O O Li Li Ta Ta O O O O O O Li Li Ta Ta O O O O O O Li Li Ta Ta O O O O O O Li Li Ta Ta O O O Rh Rh Rh Rh Rh Rh Rh Rh Rh Rh Rh Rh Rh Rh Rh Rh Rh Rh Rh Rh Rh Rh Rh Rh Rh Rh Rh Rh Rh Rh Rh Rh", "positions_A": "4.56 4.78 39.11; 0.64 1.62 38.98; 3.24 7.18 38.85; 5.68 7.48 38.43; 5.71 3.48 38.46; 2.21 1.50 38.07; 3.15 5.35 38.19; 2.42 3.46 38.07; 1.17 5.82 37.34; 4.08 1.17 37.14; 1.44 1.07 36.43; 3.87 5.66 36.50; 5.34 3.48 36.26; 3.30 3.89 35.45; 3.51 7.42 35.54; 5.79 5.40 35.72; 5.17 1.68 35.61; 5.61 7.18 34.99; 3.49 2.07 34.65; 1.78 4.81 34.65; 4.47 4.83 34.06; 0.74 2.01 33.94; 2.91 7.20 33.69; 0.02 0.05 33.07; 0.40 3.80 33.06; 2.51 1.69 33.01; 2.97 5.41 33.04; 2.55 3.50 32.39; 1.11 5.76 32.14; 4.07 1.09 32.03; 1.37 1.08 31.46; 3.84 5.76 31.39; 5.28 3.49 31.13; 3.15 3.81 30.48; 2.81 0.07 30.47; 5.67 5.41 30.49; 5.28 1.69 30.48; 5.62 7.20 29.83; 3.48 2.04 29.56; 1.72 4.81 29.49; 4.44 4.82 28.92; 0.75 2.03 28.84; 2.89 7.21 28.57; 0.07 0.07 27.92; 0.41 3.80 27.92; 2.57 1.69 27.92; 2.92 5.41 27.92; 2.55 3.49 27.27; 1.10 5.76 27.01; 4.09 1.09 26.93; 1.37 1.09 26.36; 3.82 5.76 26.27; 5.28 3.49 26.01; 3.13 3.80 25.36; 2.80 0.08 25.36; 5.64 5.41 25.37; 5.31 1.69 25.36; 5.61 7.21 24.71; 3.49 2.04 24.46; 1.70 4.81 24.36; 4.42 4.81 23.80; 0.76 2.04 23.72; 2.88 7.21 23.46; 0.08 0.07 22.80; 0.41 3.81 22.80; 2.59 1.69 22.81; 2.90 5.41 22.81; 2.56 3.48 22.16; 1.09 5.76 21.87; 4.11 1.09 21.82; 1.39 1.07 21.25; 3.81 5.74 21.15; 5.31 3.49 20.89; 3.12 3.84 20.26; 3.48 7.48 20.30; 5.62 5.41 20.22; 5.34 1.69 20.25; 5.57 7.22 19.61; 3.49 2.11 19.40; 1.73 4.85 19.25; 4.42 4.82 18.63; 0.78 1.98 18.61; 2.88 7.20 18.24; 5.56 0.07 17.76; 5.86 3.79 17.64; 2.70 1.58 17.77; 2.83 5.32 17.61; 2.39 3.44 17.09; 0.99 5.78 16.88; 4.29 1.16 16.90; 0.62 4.19 6.00; 2.15 6.05 7.21; 0.63 4.19 8.59; 4.88 6.05 9.96; 0.64 4.20 11.26; 4.88 6.05 12.64; 0.57 4.17 13.97; 4.84 5.97 15.39; 0.29 0.46 6.00; 1.82 2.33 7.21; 0.30 0.47 8.59; 4.55 2.32 9.95; 0.29 0.46 11.25; 4.55 2.33 12.60; 0.32 0.51 13.95; 4.59 2.32 15.23; 3.35 4.19 6.00; 4.88 6.05 7.21; 3.35 4.19 8.59; 2.15 6.05 9.94; 3.35 4.19 11.25; 2.19 6.08 12.62; 3.34 4.18 13.98; 2.12 6.06 15.21; 3.02 0.46 6.00; 4.55 2.33 7.21; 3.02 0.47 8.59; 1.83 2.33 9.96; 3.03 0.46 11.26; 1.84 2.34 12.64; 3.03 0.43 14.02; 1.85 2.36 15.28"}, "run_times": ["structure search with the learned potential PET-MAD and D3 (122 atoms): 357 s on 16 vCPUs (AMD EPYC).", "r²SCAN+rVV10 relaxation of the stack in our DFT code (122 atoms): 1,360 s on 16 vCPUs (AMD EPYC).", "r²SCAN+rVV10 gating of the stack with frozen ions in our DFT code (122 atoms): 777 s on 16 vCPUs (AMD EPYC).", "r²SCAN+rVV10 gating of the stack with relaxed ions in our DFT code (122 atoms): 4,521 s on 32 vCPUs (AMD EPYC).", "r²SCAN+rVV10 dielectric response of the bulk crystal in our DFT code (10 atoms): 53 s on 16 vCPUs (AMD EPYC)."]}